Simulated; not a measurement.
{"formula": "Sr3Ca5Mn7FeO24", "space_group": "Cm", "property": "electric field gradients and quadrupole couplings", "method": {"name": "r²SCAN+U (U = 1.7 eV on Mn and 2.5 eV on Fe)", "program": "dft", "known_error": "In our tests on 74 crystals, none a known magnet or with a U, 83 quadrupole couplings lay typically 10% from the measured ones, but small ones can be far off, and in four salts with nearly degenerate d orbitals Fe's Mössbauer splittings were mostly 1.6 to 3 times too large."}, "notes": ["The gradients are for atoms at rest. Vzz is the tensor's principal value of largest size. A coupling is the size of eQVzz/h, for the isotope's tabulated quadrupole moment Q (Stone, IAEA, INDC(NDS)-0833, 2021). A site's number counts its element's sites in the structure's order.", "The gradients are those of the magnetic state, whose order, uneven filling of the orbitals or slight distortion can give a site a gradient or an asymmetry that the structure's symmetry forbids. Where it makes a site's atoms differ, the largest is given. An NQR line leaves out the hyperfine field of that order, which would split it.", "The remaining notes are on the crystal's structure and ground state.", "r²SCAN+U can choose the wrong magnetic order, or give one to a crystal that really has none."], "caution": "Some of these results are doubtful; see the notes after them.", "values": {"sites": {"Sr1": {"Vzz_1e21_V_per_m2": -5.07, "asymmetry": 0.02, "isotope": "87Sr", "quadrupole_coupling_size_MHz": 37.4, "highest_NQR_line_MHz": 6.24}, "Sr2": {"Vzz_1e21_V_per_m2": -4.91, "asymmetry": 0.75, "isotope": "87Sr", "quadrupole_coupling_size_MHz": 36.2, "highest_NQR_line_MHz": 5.75}, "Ca1": {"Vzz_1e21_V_per_m2": 5.44, "asymmetry": 0.0, "isotope": "43Ca", "quadrupole_coupling_size_MHz": 5.36, "highest_NQR_line_MHz": 1.15}, "Ca2": {"Vzz_1e21_V_per_m2": 5.61, "asymmetry": 0.01, "isotope": "43Ca", "quadrupole_coupling_size_MHz": 5.53, "highest_NQR_line_MHz": 1.19}, "Ca3": {"Vzz_1e21_V_per_m2": -1.6, "asymmetry": 0.03, "isotope": "43Ca", "quadrupole_coupling_size_MHz": 1.57, "highest_NQR_line_MHz": 0.337}, "Ca4": {"Vzz_1e21_V_per_m2": 2.25, "asymmetry": 1.0, "isotope": "43Ca", "quadrupole_coupling_size_MHz": 2.22, "highest_NQR_line_MHz": 0.424}, "Mn1": {"Vzz_1e21_V_per_m2": -1.98, "asymmetry": 0.1, "Vzz_axis": "towards a neighbouring O", "isotope": "55Mn", "quadrupole_coupling_size_MHz": 15.8, "highest_NQR_line_MHz": 4.73}, "Mn2": {"Vzz_1e21_V_per_m2": -0.11, "asymmetry": 0.94, "Vzz_axis": "along b", "isotope": "55Mn", "quadrupole_coupling_size_MHz": 0.853, "highest_NQR_line_MHz": 0.228}, "Mn3": {"Vzz_1e21_V_per_m2": 0.23, "asymmetry": 0.55, "Vzz_axis": "at 15° to its shortest bond (to O)", "isotope": "55Mn", "quadrupole_coupling_size_MHz": 1.8, "highest_NQR_line_MHz": 0.512}, "Mn4": {"Vzz_1e21_V_per_m2": 0.3, "asymmetry": 0.17, "Vzz_axis": "towards a neighbouring O", "isotope": "55Mn", "quadrupole_coupling_size_MHz": 2.4, "highest_NQR_line_MHz": 0.716}, "Mn5": {"Vzz_1e21_V_per_m2": -2.13, "asymmetry": 0.08, "Vzz_axis": "towards a neighbouring O", "isotope": "55Mn", "quadrupole_coupling_size_MHz": 17.0, "highest_NQR_line_MHz": 5.1}, "Fe": {"Vzz_1e21_V_per_m2": null}, "O1": {"Vzz_1e21_V_per_m2": 12.5, "asymmetry": 0.01, "isotope": "17O", "quadrupole_coupling_size_MHz": 7.73, "highest_NQR_line_MHz": 2.32}, "O2": {"Vzz_1e21_V_per_m2": 12.0, "asymmetry": 0.07, "isotope": "17O", "quadrupole_coupling_size_MHz": 7.45, "highest_NQR_line_MHz": 2.23}, "O3": {"Vzz_1e21_V_per_m2": 11.3, "asymmetry": 0.08, "isotope": "17O", "quadrupole_coupling_size_MHz": 7.02, "highest_NQR_line_MHz": 2.1}, "O4": {"Vzz_1e21_V_per_m2": 11.6, "asymmetry": 0.03, "isotope": "17O", "quadrupole_coupling_size_MHz": 7.19, "highest_NQR_line_MHz": 2.16}, "O5": {"Vzz_1e21_V_per_m2": 11.1, "asymmetry": 0.09, "isotope": "17O", "quadrupole_coupling_size_MHz": 6.84, "highest_NQR_line_MHz": 2.05}, "O6": {"Vzz_1e21_V_per_m2": 11.8, "asymmetry": 0.08, "isotope": "17O", "quadrupole_coupling_size_MHz": 7.28, "highest_NQR_line_MHz": 2.18}, "O7": {"Vzz_1e21_V_per_m2": 11.3, "asymmetry": 0.05, "isotope": "17O", "quadrupole_coupling_size_MHz": 6.98, "highest_NQR_line_MHz": 2.09}, "O8": {"Vzz_1e21_V_per_m2": 12.7, "asymmetry": 0.03, "isotope": "17O", "quadrupole_coupling_size_MHz": 7.89, "highest_NQR_line_MHz": 2.37}, "O9": {"Vzz_1e21_V_per_m2": 11.5, "asymmetry": 0.12, "isotope": "17O", "quadrupole_coupling_size_MHz": 7.13, "highest_NQR_line_MHz": 2.13}, "O10": {"Vzz_1e21_V_per_m2": 11.6, "asymmetry": 0.03, "isotope": "17O", "quadrupole_coupling_size_MHz": 7.19, "highest_NQR_line_MHz": 2.16}, "O11": {"Vzz_1e21_V_per_m2": 11.3, "asymmetry": 0.14, "isotope": "17O", "quadrupole_coupling_size_MHz": 6.97, "highest_NQR_line_MHz": 2.08}, "O12": {"Vzz_1e21_V_per_m2": 12.1, "asymmetry": 0.04, "isotope": "17O", "quadrupole_coupling_size_MHz": 7.5, "highest_NQR_line_MHz": 2.25}, "O13": {"Vzz_1e21_V_per_m2": 12.4, "asymmetry": 0.07, "isotope": "17O", "quadrupole_coupling_size_MHz": 7.66, "highest_NQR_line_MHz": 2.3}, "O14": {"Vzz_1e21_V_per_m2": 11.3, "asymmetry": 0.04, "isotope": "17O", "quadrupole_coupling_size_MHz": 6.97, "highest_NQR_line_MHz": 2.09}}}, "structure": {"cell": {"a": 10.665, "b": 10.663, "c": 7.504, "beta": 90}, "sites": [["Sr", "2a", 0, 0, 0], ["Sr", "4b", 0.2493, 0.2502, 0.9977], ["Ca", "2a", 0.0002, 0, 0.513], ["Ca", "2a", 0.4987, 0, 0.0243], ["Ca", "2a", 0.4993, 0, 0.5026], ["Ca", "4b", 0.2503, 0.2505, 0.4988], ["Mn", "2a", 0.2512, 0, 0.7467], ["Mn", "2a", 0.7479, 0, 0.7467], ["Mn", "2a", 0.7498, 0, 0.2542], ["Mn", "4b", 0.4995, 0.2485, 0.7466], ["Mn", "4b", 0.4992, 0.2504, 0.2539], ["Fe", "2a", 0.2489, 0, 0.2536], ["O", "2a", 0.2211, 0, 0.5005], ["O", "2a", 0.2768, 0, 0.9977], ["O", "2a", 0.7188, 0, 0.9983], ["O", "2a", 0.7809, 0, 0.4988], ["O", "4b", 0.0005, 0.279, 0.9982], ["O", "4b", 0.1246, 0.1256, 0.7685], ["O", "4b", 0.1239, 0.3758, 0.2848], ["O", "4b", 0.1257, 0.1275, 0.2297], ["O", "4b", 0.1256, 0.3739, 0.7095], ["O", "4b", 0.3727, 0.3735, 0.2258], ["O", "4b", 0.3737, 0.1259, 0.7129], ["O", "4b", 0.3739, 0.3747, 0.7716], ["O", "4b", 0.3763, 0.1244, 0.2816], ["O", "4b", 0.4969, 0.2799, 0.4992]], "relaxed_in": "r²SCAN+U (U = 1.7 eV on Mn and 2.5 eV on Fe)", "starting_structure": "a calculated one from the Alexandria database"}, "ground_state": {"method": "r²SCAN+U", "program": "dft", "energy_above_hull_meV_per_atom": 43, "magnetic_order": "ferrimagnetic", "kind_of_order_is_decided_in_this_method": false}, "notes_on_the_results": {"notes": ["In 10²¹ V/m², Vzz comes out as +0.19 (asymmetry 0.46) at Fe. That isn't given as a value, since it changes much with the k-points.", "By Löwdin's projections, Mn1's d orbitals hold 4.99 electrons, and dxy + dx²−y² − (dxz + dyz)/2 − dz² is −0.06, with z along the axis of Vzz; Mn4's d orbitals hold 4.98 electrons, and dxy + dx²−y² − (dxz + dyz)/2 − dz² is 0.00, with z along the axis of Vzz; Mn5's d orbitals hold 4.99 electrons, and dxy + dx²−y² − (dxz + dyz)/2 − dz² is −0.07, with z along the axis of Vzz. These counts move charge from anions to cations, so they compare only between sites with like neighbours, and to about 0.03 electron. A positive imbalance makes Vzz more positive, but uneven p orbitals, which aren't counted, often outweigh it.", "At Sr1, Sr2, Ca1, Ca2, Ca3, Ca4, O1, O2, O3, O4, O5, O6, O7, O8, O9, O10, O11, O12, O13 and O14, a coarser mesh of k-points may change the gradient by up to a quarter, or by 0.04 × 10²¹ V/m² where it is small.", "Where the asymmetry is near 1, Vzz's sign and axis say little.", "The remaining notes are on the crystal's structure and ground state.", "The magnetic order is undecided, since the lowest states are too close to rank with confidence.", "The electrons with a U may settle in several states, and this is the lowest that a search found in this cell.", "The crystal comes out as a metal with its U, which suits insulators: a U favours moments, and an order of charges or orbitals that would open a gap can be missed."]}, "run_times": {"this_property": ["r²SCAN+U single point with electric field gradients, 2 runs (40 atoms, spin-polarised): 2.0 min (128 k-points) and 8.7 min (250 k-points) on 16 vCPUs.", "r²SCAN+U single point (40 atoms, 200 k-points, spin-polarised): 5.7 min on 16 vCPUs (Intel Xeon).", "Together these used 4.4 vCPU-hours."]}}